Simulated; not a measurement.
{"material": "amorphous InGaZnO₄", "defect": "Al in place of Ga", "method": "These results are calculated by density functional theory, in the hybrid HSE06 unless a key names another functional. The film is modelled by 6 periodic cells, with no surface, which were chosen from 8 for a low energy and a wide gap. First the learned potential PET-MAD-S 1.6 quenched them from the melt at about 60 K/ps, with springs to keep hot anions from pairing. r²SCAN then aged each by keeping whichever of over 100 local disturbances lowered it, and r²SCAN+rVV10 relaxed it to zero stress. Plain r²SCAN then relaxed its atoms once more. Each site is a random Ga atom of a cell. The film only relaxes about the defect, and isn't melted or annealed with it, so an impurity that was there during growth may be bonded otherwise. Our plane-wave PAW DFT code relaxed each charge at fixed volume and spin, first in r²SCAN (500 eV) from distorted starts and from the neighbouring charges' structures, and then in HSE06 (450 eV) from the best of those, at the k-point (¼, ¼, ¼), with Γ too for the band edges. Spin–orbit coupling and zero-point motion are left out. Charged cells have Kumagai and Oba's correction, and vertical levels that of Gake et al., both in our own code, with the film's dielectric constants from perturbation theory in r²SCAN, at Γ in one to three of its cells.", "known_error": "In our tests, mostly on vacancies, H and main-group guests in oxides and nitrides, a site's thermodynamic level in HSE06 moved by 0.05 eV in VASP at the same structures (root mean square), by 0.2 in a cell four times as large, and by 0.2 with 60% more starts, which moved a mean of six sites by 0.1. Most hardly moved, and a few by 1 eV or more. Those starts moved HSE06's vertical levels by 0.4 eV, and formation energies in both HSE06 and r²SCAN by 0.2, apart from two sites in Si₃N₄. Where we compared them, HSE06's gaps of such cells lay from about 1.5 eV under measured ones (SiO₂ and AlN) to about 1 over (Nb₂O₅), so whether a level near an edge is in a real film's gap isn't settled.", "check_against_measurements": "In HSE06, eleven vertical levels in amorphous oxides were 0.9 eV from measured absorption, photoemission and detrapping energies (root mean square), which misses our bar of 0.6, though an absorption also has the attraction that these leave out. The error in a change was 1.2 eV, against 2.1 for predicting none. HSE06's thermodynamic levels in two silicate glasses failed against redox potentials in melts: under 80% of pairs were in order, and changes were worse than predicting none. A melt compensates each charge and these cells don't, and the errors follow the defect's charge, by about 1 eV for each unit.", "definitions": "A level is the Fermi level at which two relaxed charges are equal in energy, whatever barrier lies between them. A vertical level keeps the atoms of its first charge, and has no attraction between electron and hole. Each method's edges are its own highest filled and lowest empty levels of the same cell with nothing added. They can be tail states, and they and the film's own traps can lie on the miscoordinated atoms that a fast quench leaves. U is the level at which a charge gains an electron less that at which it loses one. It is given only at sites where every carrier is on or beside the defect, and the spin on the Al changes in both steps with no bond between anions made or broken, so its mean needn't be the difference of the mean levels. A carrier counts as spread if under about half of it lies in a sphere of 15 atoms' volume. So small a cell can't hold a shallow, hydrogen-like state. A state with no unpaired electron is spin-restricted. Each method has its own state of each charge, which is the lowest that it found, except that one with a spread carrier has to be 0.7 eV lower to count, and one with a carrier trapped elsewhere 0.5 eV. Charges that weren't tried can be lower, as the film itself can trap further carriers. A bond is any contact within 0.45 Å of the covalent radii's sum that no third atom bridges at over 80°. Formation energies have the Fermi level at the method's own valence edge, and exchange atoms with fcc Al and α-Ga. They leave out what the glass itself gained, where undoing the defect shows a gain. If the Al held all the change, its formal valence would be the charge plus 3. An atom's spin or share is that in its Voronoi cell.", "charges_tried": ["+1", "0", "−1"], "site": "1 of 6", "place_angstrom": [5.01, 9.77, 6.33], "bonds_of_the_Ga_that_was_there_in_r2scan": "O at 1.89, O at 1.91, O at 1.93, O at 1.97, O at 2.00 Å", "the_host_cells_atoms_by_number_of_bonds_in_r2scan": {"Ga": {"4": 6, "5": 8, "6": 1}, "In": {"5": 6, "6": 9}, "O": {"2": 1, "3": 20, "4": 38, "5": 1}, "Zn": {"4": 11, "5": 3, "6": 1}}, "structure_before_relaxing_made_from_the_r2scan_host": {"lattice_angstrom": [[10.942, -0.154, -0.306], [-0.154, 10.827, 0.158], [-0.302, 0.157, 10.75]], "positions_angstrom": {"Ga1": [3.92, 10.62, 8.98], "Ga2": [4.67, 2.75, 1.48], "Ga3": [8.18, 0.43, 5.32], "Ga4": [0.41, 10.18, 9.8], "Ga5": [4.98, 7.7, 8.51], "Ga6": [7.88, 6.59, 10.1], "Ga7": [2.89, 10.76, 1.01], "Ga8": [5.82, 5.01, 3.67], "Ga9": [0.45, 5.38, 10.34], "Ga10": [8.26, 3.6, 6.56], "Ga11": [8.92, 6.56, 2.73], "Ga12": [6.26, 7.88, 3.9], "Ga13": [7.44, 6.81, 6.64], "Ga14": [8.37, 9.06, 1.46], "In15": [-0.2, 1.94, 5.29], "In16": [5.55, 2.37, 5.08], "In17": [5.66, 10.84, 2.97], "In18": [5.35, 5.43, 0.11], "In19": [1.69, 7.91, 7.05], "In20": [1.86, 0.28, 6.72], "In21": [2.35, 1.67, 3.27], "In22": [3.07, 6.03, 2.58], "In23": [0.12, 4.09, 2.6], "In24": [2.75, 7.51, -0.29], "In25": [2.45, 4.02, 5.53], "In26": [0.57, 8.9, 2.4], "In27": [7.82, 9.44, 8.82], "In28": [8.68, 3.73, 10.2], "In29": [10.15, 1.23, 0.97], "O30": [9.84, 9.07, 9.24], "O31": [10.08, 5.34, 3.38], "O32": [4.79, 6.64, 4.02], "O33": [7.09, 9.92, 10.76], "O34": [3.82, 6.34, 9.24], "O35": [3.52, 3.52, 7.54], "O36": [9.29, 3.31, 8.1], "O37": [1.39, 9.42, 11.23], "O38": [9.79, 8.13, 3.26], "O39": [4.58, 4.26, 5.17], "O40": [9.6, 5.67, 9.81], "O41": [1.33, 4.12, 9.21], "O42": [6.87, 3.57, 4.03], "O43": [8.33, 0.29, 7.45], "O44": [0.33, 1.56, 7.42], "O45": [2.93, 1.9, 1.26], "O46": [1.66, 6.07, 0.93], "O47": [4.3, 7.04, 1.15], "O48": [4.81, 9.42, 4.46], "O49": [6.53, 3.07, 7.01], "O50": [3.78, 11.0, 7.17], "O51": [2.11, 4.25, 3.4], "O52": [8.77, 2.26, 5.42], "O53": [2.21, -0.34, 2.62], "O54": [9.93, 10.03, 1.48], "O55": [2.04, 1.89, 5.3], "O56": [8.43, 5.36, 6.09], "O57": [6.29, 0.52, 5.81], "O58": [7.02, 4.96, 10.36], "O59": [2.82, 0.84, 9.75], "O60": [5.72, 6.28, 7.21], "O61": [6.14, 7.41, 10.08], "O62": [4.22, 3.69, 10.53], "O63": [6.76, 8.94, 2.45], "O64": [2.45, 5.96, 6.43], "O65": [1.06, 6.87, 9.0], "O66": [7.18, 8.17, 5.47], "O67": [4.83, 4.52, 2.15], "O68": [5.95, 9.24, 7.88], "O69": [6.26, 1.79, 1.43], "O70": [7.18, 6.3, 3.23], "O71": [4.48, 1.68, 3.42], "O72": [1.47, 9.47, 5.53], "O73": [0.13, 1.08, 10.25], "O74": [8.47, 7.42, 11.72], "O75": [7.66, 0.65, 3.5], "O76": [-0.36, 7.47, 6.56], "O77": [9.75, 10.63, 5.23], "O78": [3.97, 8.96, 9.68], "O79": [1.44, 9.65, 8.36], "O80": [11.18, 1.84, 2.84], "O81": [5.44, 1.08, 9.13], "O82": [4.58, 10.18, 1.33], "O83": [0.31, 4.06, 5.92], "O84": [2.0, 7.68, 3.3], "O85": [8.15, 7.33, 8.29], "O86": [9.11, 3.06, 1.6], "O87": [3.84, 8.24, 6.88], "O88": [8.72, 1.49, -0.64], "O89": [0.32, 3.55, 0.58], "Zn90": [0.23, 3.51, 7.78], "Zn91": [1.79, 2.4, -0.31], "Zn92": [9.68, 1.3, 8.42], "Zn93": [5.19, 4.44, 7.19], "Zn94": [7.72, 2.47, 2.73], "Zn95": [6.65, 0.99, 10.67], "Zn96": [2.66, 5.19, 8.29], "Zn97": [6.65, 1.21, 7.69], "Zn98": [10.31, 8.85, 5.02], "Zn99": [5.57, 8.6, 0.63], "Zn100": [10.29, 5.62, 5.32], "Zn101": [4.0, 2.49, 9.1], "Zn102": [2.89, 9.17, 4.14], "Zn103": [4.2, 6.64, 5.83], "Zn104": [10.15, 7.34, 8.29], "Al105": [5.01, 9.77, 6.33]}}, "gap_in_hse06_ev": 2.77, "gap_in_r2scan_ev": 1.57, "levels": [{"charges": "+1/0", "above_valence_edge_in_hse06_ev": 0.18, "below_conduction_edge_in_hse06_ev": 2.59, "above_valence_edge_in_r2scan_ev": -0.09, "notes_on_hse06": ["Here the spin changes on the atoms beside the Al, and hardly on the Al itself."]}, {"charges": "0/−1", "above_valence_edge_in_hse06_ev": null, "below_conduction_edge_in_hse06_ev": null, "notes_on_hse06": ["Here there is no value, as a carrier is spread over the cell at charge −1."]}], "vertical_levels": [{"from_charge": "+1", "to_charge": "0", "above_valence_edge_in_hse06_ev": 1.79, "below_conduction_edge_in_hse06_ev": 0.98}], "states_in_hse06": [{"charge": "+1", "unpaired_electrons": 1, "carriers": "on or beside the defect", "lowest_of_the_charges_tried_at_fermi_levels": "below 0.18 eV", "formation_energy_in_r2scan_ev": -2.81, "correction_included_in_hse06_ev": 0.09, "bonds_of_the_added_Al": "O at 1.84, O at 1.88, O at 1.88, O at 1.98, O at 2.00, O at 2.05 Å", "atoms_with_most_spin": [{"atom": "O50", "spin": 0.51, "from_the_added_atom_angstrom": 2.0, "bonds": "Ga at 1.91, Al at 1.98, In at 2.19 Å"}, {"atom": "O87", "spin": 0.41, "from_the_added_atom_angstrom": 2.0, "bonds": "Al at 2.00, Zn at 2.03, Ga at 2.17, In at 2.27 Å"}], "other_minima": [{"uncorrected_energy_over_this_in_hse06_ev": -0.35, "unpaired_electrons": 1, "carriers": "some trapped elsewhere in the film"}, {"uncorrected_energy_over_this_in_hse06_ev": -0.12, "unpaired_electrons": 1, "carriers": "some trapped elsewhere in the film"}], "unpaired_electrons_tried_in_either_method": [1], "starts": {"HSE06": 3, "r²SCAN": 13}, "largest_force_ev_per_angstrom": 0.031, "relaxed_positions_of_atoms_that_moved_over_0.15_angstrom": {"O50": [3.81, 10.56, 7.07], "O66": [6.77, 8.27, 5.63], "O70": [7.17, 6.38, 3.39], "O75": [7.52, 0.76, 3.59], "Al105": [5.32, 9.58, 6.25]}}, {"charge": "0", "unpaired_electrons": 0, "lowest_of_the_charges_tried_at_fermi_levels": "above 0.18 eV", "formation_energy_in_r2scan_ev": -2.89, "bonds_of_the_added_Al": "O at 1.83, O at 1.84, O at 1.85, O at 1.91, O at 1.94 Å", "unpaired_electrons_tried_in_either_method": [0], "starts": {"HSE06": 2, "r²SCAN": 6}, "largest_force_ev_per_angstrom": 0.009}, {"charge": "−1", "unpaired_electrons": 1, "carriers": "some spread over the cell", "bonds_of_the_added_Al": "O at 1.82, O at 1.84, O at 1.85, O at 1.91, O at 1.93 Å", "atoms_with_most_spin": [{"atom": "In26", "spin": 0.03, "from_the_added_atom_angstrom": 6.0, "bonds": "O at 2.08, O at 2.14, O at 2.16, O at 2.20, O at 2.25 Å"}], "unpaired_electrons_tried_in_either_method": [1], "starts": {"HSE06": 2, "r²SCAN": 9}, "largest_force_ev_per_angstrom": 0.047}]}